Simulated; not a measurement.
{"formula": "Rb2BaZn2S4", "space_group": "C2/m", "property": "Bader charges", "method": {"name": "r²SCAN+rVV10, with Bader's analysis of the density", "program": "our DFT code", "known_error": "In our tests on over 100 crystals, our DFT code's and VASP's mean charges of an element differed by 0.01 e in the median, and by about 0.3 e at most, in perchlorates, where our DFT code's match a calculation with all the electrons."}, "notes": ["Sites are numbered by element in the order of the structure's list, and are given only where an element's atoms differ by 0.05 e or more.", "A Bader charge is not an oxidation state: in a salt it's usually smaller, and in an alloy it also counts how the atoms share the space.", "Our own script averages the atoms' charges, and gives any maximum of the density on a bond between two like atoms of a non-metal or metalloid to those atoms.", "The remaining notes are on the crystal's structure and ground state.", "The gap in r²SCAN+rVV10 is typically 20 to 30% too narrow, by our tests."], "structure": {"cell": {"a": 16.341, "b": 4.109, "c": 8.309, "beta": 115.06}, "sites": [["Rb", "4i", 0.1234, 0, 0.5586], ["Ba", "2a", 0, 0, 0], ["Zn", "4i", 0.3271, 0, 0.0357], ["S", "4i", 0.2137, 0, 0.1464], ["S", "4i", 0.4715, 0, 0.2473]], "relaxed_in": "r²SCAN+rVV10", "starting_structure": "a calculated one from the Alexandria database"}, "values": {"mean_charges_e": {"Rb": 0.82, "Ba": 1.45, "Zn": 0.88, "S": -1.21}, "charges_of_unlike_sites_e": {"S1": -1.16, "S2": -1.27}, "mean_basin_volumes_Å3": {"Rb": 28.5, "Ba": 26.3, "Zn": 13.6, "S": 33.7}}, "ground_state": {"method": "r²SCAN+rVV10", "program": "our DFT code", "energy_above_hull_meV_per_atom": 45, "magnetic_order": "none"}, "notes_on_the_results": {"notes": ["The basins leave out 3% of the cell, where the density is under 0.001 electrons per bohr³."]}, "run_times": {"this_property": ["Our DFT code, r²SCAN+rVV10 single point with Bader charges (9 atoms, 160 k-points): 64 s on 4 vCPUs (Intel Xeon)."]}}